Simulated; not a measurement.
{"formula": "C12H16S2", "space_group": "Pc", "property": "Bader charges", "method": {"name": "r²SCAN+rVV10, with Bader's analysis of the density", "program": "our DFT code", "known_error": "In our tests on over 100 crystals, our DFT code's and VASP's mean charges of an element differed by 0.01 e in the median, and by about 0.3 e at most, in perchlorates, where our DFT code's match a calculation with all the electrons."}, "notes": ["Sites are numbered by element in the order of the structure's list, and are given only where an element's atoms differ by 0.05 e or more.", "A Bader charge is not an oxidation state: in a salt it's usually smaller, and in an alloy it also counts how the atoms share the space.", "Our own script averages the atoms' charges, and gives any maximum of the density on a bond between two like atoms of a non-metal or metalloid to those atoms.", "The remaining notes are on the crystal's structure and ground state.", "In a crystal of molecules, the gap in r²SCAN+rVV10 was typically 35 to 45% narrower than by G₀W₀ in our tests."], "values": {"mean_charges_e": {"C": -0.11, "H": 0.03, "S": 0.4}, "charges_of_unlike_sites_e": {"C1": 0.11, "C2": 0.02, "C3": 0.11, "C4": 0.03, "C5": 0.03, "C6": -0.09, "C7": -0.09, "C8": 0.05, "C9": -0.51, "C10": -0.51, "C11": -0.23, "C12": -0.23, "H1": 0.05, "H2": 0.04, "H3": 0.07, "H4": 0.05, "H5": 0.07, "H6": 0.07, "H7": 0.02, "H8": 0.0, "H9": 0.01, "H10": 0.02, "H11": 0.02, "H12": 0.02, "H13": 0.04, "H14": 0.0, "H15": -0.01, "H16": 0.05}, "mean_basin_volumes_Å3": {"C": 9.9, "H": 6.4, "S": 25.3}}, "structure": {"cell": {"a": 4.368, "b": 13.383, "c": 9.563, "beta": 95.13}, "sites": [["C", "2a", 0, 0.0123, 0], ["C", "2a", 0.0335, 0.152, 0.1827], ["C", "2a", 0.078, 0.2976, 0.356], ["C", "2a", 0.2073, 0.0735, 0.1063], ["C", "2a", 0.2472, 0.2168, 0.2787], ["C", "2a", 0.3527, 0.2884, 0.7721], ["C", "2a", 0.3968, 0.4301, 0.941], ["C", "2a", 0.5724, 0.35, 0.8693], ["C", "2a", 0.7182, 0.1249, 0.7977], ["C", "2a", 0.7949, 0.4269, 0.176], ["C", "2a", 0.8475, 0.0722, 0.888], ["C", "2a", 0.9202, 0.3693, 0.261], ["H", "2a", 0.1384, 0.0452, 0.4538], ["H", "2a", 0.2437, 0.3384, 0.4279], ["H", "2a", 0.1845, 0.2484, 0.8287], ["H", "2a", 0.2298, 0.3352, 0.6918], ["H", "2a", 0.2203, 0.3986, 1.002], ["H", "2a", 0.2869, 0.4826, 0.8645], ["H", "2a", 0.3224, 0.0215, 0.1822], ["H", "2a", 0.3776, 0.1703, 0.3573], ["H", "2a", 0.386, 0.1095, 0.0507], ["H", "2a", 0.4155, 0.2533, 0.2175], ["H", "2a", 0.6913, 0.3012, 0.9483], ["H", "2a", 0.7464, 0.3847, 0.8101], ["H", "2a", 0.8277, 0.0277, 0.5553], ["H", "2a", 0.8633, 0.1155, 0.2431], ["H", "2a", 0.9037, 0.1999, 0.1056], ["H", "2a", 0.9153, 0.2629, 0.4225], ["S", "2a", 0.5478, 0.1965, 0.6702], ["S", "2a", 0.6419, 0.4903, 0.5588]], "relaxed_in": "r²SCAN+rVV10", "starting_structure": "a measured one from the Crystallography Open Database"}, "ground_state": {"method": "r²SCAN+rVV10", "program": "our DFT code", "energy_above_hull_meV_per_atom": 213, "magnetic_order": "none"}, "notes_on_the_results": {"notes": ["The basins leave out 2% of the cell, where the density is under 0.001 electrons per bohr³.", "The remaining notes are on the crystal's structure and ground state.", "Its volume ends 6% smaller than in the measured structure from which it began. The calculation leaves out thermal and zero-point expansion."]}, "run_times": {"this_property": ["Our DFT code, r²SCAN+rVV10 single point with Bader charges (60 atoms, 72 k-points): 62 s on 16 vCPUs (AMD EPYC)."]}}